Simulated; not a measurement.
{"formula": "CdNpVO6", "space_group": "C2/c", "property": "Bader charges", "method": {"name": "r²SCAN+U (U = 1 eV on Np and 1 eV on V), with Bader's analysis of the density", "program": "our DFT code", "known_error": "In our tests on over 100 crystals, our DFT code's and VASP's mean charges of an element differed by 0.01 e in the median, and by about 0.3 e at most, in perchlorates, where our DFT code's match a calculation with all the electrons."}, "notes": ["Sites are numbered by element in the order of the structure's list, and are given only where an element's atoms differ by 0.05 e or more.", "A Bader charge is not an oxidation state: in a salt it's usually smaller, and in an alloy it also counts how the atoms share the space.", "Our own script averages the atoms' charges, and gives any maximum of the density on a bond between two like atoms of a non-metal or metalloid to those atoms.", "The values leave out spin–orbit coupling.", "The remaining notes are on the crystal's structure and ground state.", "The ground state's moments on neptunium are the spins alone, without the orbital moments that spin–orbit coupling brings. The real moments on neptunium, and their order, may be quite different, or they may vanish.", "An order of f orbitals can distort a crystal far more here than it really does.", "With spin–orbit coupling a gap in r²SCAN+U is usually too narrow, so it needn't be nearer the real one than the gap without.", "r²SCAN+U can choose the wrong magnetic order, or give one to a crystal that really has none."], "caution": "The crystal's structure or ground state is in some doubt; see the notes after the results.", "structure": {"cell": {"a": 4.678, "b": 11.68, "c": 9.458, "beta": 95.64}, "sites": [["Cd", "4a", 0, 0, 0], ["Np", "4e", 0, 0.3188, 0.25], ["V", "4e", 0, 0.5873, 0.25], ["O", "8f", 0.1583, 0.4914, 0.1437], ["O", "8f", 0.1878, 0.169, 0.6154], ["O", "8f", 0.2309, 0.1576, 0.15]], "relaxed_in": "r²SCAN+U (U = 1 eV on Np and 1 eV on V)", "starting_structure": "a calculated one from the Alexandria database"}, "values": {"mean_charges_e": {"Cd": 1.43, "Np": 2.68, "V": 2.26, "O": -1.06}, "charges_of_unlike_sites_e": {"O1": -1.1, "O2": -1.0, "O3": -1.09}, "mean_basin_volumes_Å3": {"Cd": 14.8, "Np": 16.8, "V": 7.4, "O": 14.9}}, "ground_state": {"method": "r²SCAN+U", "program": "our DFT code", "energy_above_hull_meV_per_atom": 77, "magnetic_order": "antiferromagnetic", "kind_of_order_is_decided_in_this_method": false}, "notes_on_the_results": {"notes": ["The remaining notes are on the crystal's structure and ground state.", "The crystal's relaxation began in space group P-31c with 18 atoms in the primitive cell, and didn't keep that symmetry.", "The magnetic order is undecided, since a start with parallel spins from this structure ends lower.", "Against the structure on which the magnetic orders were first compared, the lowest one's relaxation strains the crystal by up to 22.9% and shifts atoms by up to 0.80 Å.", "Relaxed from the crystal's structure, a start with parallel spins ends as low or lower, so the magnetic order is in doubt.", "The magnetic order is in doubt, since the runs that ranked the orders may have filled the orbitals differently.", "The ground state's band edges weren't searched for again with spin–orbit coupling, so its gap with that may be too wide."]}, "run_times": {"this_property": ["Our DFT code, r²SCAN+U single point with Bader charges (36 atoms, 96 k-points, spin-polarised): 60 s on 16 vCPUs (AMD EPYC)."]}}